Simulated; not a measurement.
{"material": "amorphous SiO₂/largely crystalline HfO₂ with an oxide layer of 75% W and 25% Rb", "family": "dipole layers between amorphous silica and largely crystalline hafnia", "design": {"dopant": "W", "codopant": "Rb", "share": 25}, "added_cations_1e14_per_cm2": {"Rb": 1.81, "W": 5.44}, "method": "Learned potentials made this structure. NEP89 quenched the two films, and PET-MAD relaxed them, and then, with every mass set to 25 u, melted the middle of the stack at 5000 K, held it at 3200 K for 4.5 ps, cooled it to 1400 K in 9 ps and then to 100 K, and relaxed it. r²SCAN at 500 eV (PAW, Γ point, dipole correction) then relaxed it for up to 12 steps, towards 0.12 eV/Å. Atoms tagged 0 stayed where the potentials put them, and those tagged 2 moved as one body. The undoped stacks' and crystalline oxides' values were calculated beforehand in the DFT code, with the same PAW files. A threshold shift is the vacuum step of a blank, which is the same stack with a layer of HfO₂, less this stack's.", "check_against_measurements": "This method missed its check: for six elements, differences between mean shifts were 0.32 V off, where 0.25 was allowed and predicting no change gives 0.44. That supports a large change's direction, and not its size. The other quantities are unchecked. No measured shift was compared for Rb. No measured shift was compared for W.", "limits": "There is no silicon channel, gate metal or fixed charge, and the layer was put at the interface by hand. The potentials have no explicit long-range electrostatics. PET-MAD's energies favour large dipoles more than r²SCAN's do, so it probably exaggerates differences between layers. The slab's free faces can set its gap. The melt's height is fixed by an assumed volume for each oxide, which the added thickness mostly repeats.", "note": "This is one small glass. Its step scatters from glass to glass by 0.6 to 1.2 V, depending on the layer, so only the mean of many is a prediction. A state's shares are as the DFT code divides it among the atoms, and another division would give other shares.", "zero_of_the_shifts": "The blank only adds HfO₂ to HfO₂, which should shift nothing, yet its vacuum step lies 0.26 ± 0.05 V from that of the stack with no layer, for an unknown cause. So the zero of these shifts is unsure by about that much, and those from the blank were mostly more negative than the measured ones.", "threshold_shift_of_all_cells_V": {"mean": -0.943, "standard_error": 0.091, "cells": 125, "mean_from_the_stack_with_no_layer": -0.665}, "left_out_of_the_mean_because": "the gap was under 0.2 eV", "r2SCAN": {"vacuum_step_hafnia_less_silica_eV": -1.421, "slab_gap_eV": 0.06, "highest_filled_state_shares": {"Si": 0.05, "O": 0.95, "Hf": 0.0, "W": 0.0, "Rb": 0.0}, "lowest_empty_state_shares": {"Si": 0.02, "O": 0.39, "Hf": 0.01, "W": 0.58, "Rb": 0.0}, "threshold_shift_V": -0.411, "largest_force_left_eV_per_angstrom": 0.117, "dopants": {"Rb": {"effective_coordination_number": 6.04, "oxygen_bond_angstrom": 2.986, "share_of_its_oxygens_on_Si": 0.75, "share_of_its_oxygens_on_Hf": 0.25}, "W": {"effective_coordination_number": 4.44, "oxygen_bond_angstrom": 1.835, "share_of_its_oxygens_on_Si": 0.18, "share_of_its_oxygens_on_Hf": 0.71}}, "Si_O_Si_bridges": 44, "oxygens_on_one_Si": 8, "O_O_bonds": 0}, "structure_from_the_learned_potentials": {"cell_angstrom": [10.5, 10.5, 31.0], "elements": "Si O O O O Si O Si O O O O O O O O Si O O O O Si Si O Si Si Si Si O O O O O O O O O Si O O O Si Si O O O Si O Si Si Si Si O O Si O O O O O O O Si Si O O Si Si O Si O O Hf O O O Hf O O Hf O Hf Hf Hf O O O Hf Hf Hf O O O O O O O O O O O Hf O Hf Hf O O O Hf Hf O Hf O Hf O O O O O Hf Hf O O O O O Hf O O O O Hf Hf O Hf O O O O O O O Hf Hf O O W W O O O O O O Rb W W O O W O O O Rb O O O O W O O", "tags": "111110011001101000000000011101110111111111001001100110110110101100000001212111111121211212121212122122221121111111212222212221112212211122221222111111111111111111111111111", "positions_angstrom": [[0.825, 8.485, 12.969], [6.345, 4.698, 12.089], [8.16, 8.285, 13.176], [7.909, 5.628, 18.133], [3.964, 10.126, 10.698], [8.188, 0.898, 7.08], [1.486, 5.811, 5.431], [2.586, 10.324, 11.438], [10.403, 7.423, 12.163], [5.612, 6.841, 7.428], [10.018, 4.666, 8.69], [8.504, 3.784, 10.652], [0.114, 3.215, 17.525], [2.063, 1.444, 8.051], [8.739, 9.706, 11.089], [3.98, 1.221, 6.102], [5.26, 0.381, 6.673], [0.76, 6.857, 7.746], [5.217, 0.581, 8.274], [10.128, 4.132, 6.184], [8.543, 2.496, 7.407], [6.962, 6.324, 8.226], [1.515, 7.2, 6.34], [6.756, 0.891, 6.268], [4.861, 9.972, 9.382], [2.336, 5.08, 11.243], [9.162, 2.277, 10.619], [8.366, 4.658, 14.692], [9.312, 0.175, 6.106], [2.691, 1.138, 12.381], [8.216, 6.298, 11.325], [4.136, 2.321, 10.388], [3.102, 7.544, 6.554], [1.944, 5.866, 12.616], [6.845, 4.921, 15.073], [2.196, 8.997, 12.306], [6.274, 9.687, 10.135], [9.178, 1.89, 13.551], [1.448, 10.441, 10.306], [10.292, 1.741, 9.526], [6.559, 5.336, 9.525], [4.783, 4.752, 12.479], [1.259, 4.335, 6.145], [4.125, 8.691, 8.689], [1.607, 5.75, 9.993], [7.865, 5.227, 7.361], [2.407, 1.551, 6.421], [10.353, 9.748, 13.239], [8.908, 6.933, 12.608], [0.943, 5.465, 8.568], [9.067, 4.085, 7.44], [7.715, 10.354, 9.987], [3.951, 5.314, 11.186], [0.387, 9.993, 7.97], [8.796, 9.713, 12.71], [8.336, 3.213, 13.922], [1.448, 0.438, 5.725], [7.792, 1.423, 10.455], [4.204, 3.29, 12.893], [7.754, 7.709, 8.659], [9.856, 2.059, 12.1], [8.077, 10.421, 8.425], [7.412, 4.98, 10.862], [3.32, 2.503, 11.688], [0.643, 8.482, 5.788], [5.111, 9.277, 6.349], [0.287, 9.986, 6.347], [4.492, 8.036, 7.232], [2.027, 2.975, 5.687], [0.948, 0.635, 8.972], [1.867, 4.512, 7.648], [8.199, 0.559, 13.448], [8.433, 9.65, 24.03], [4.244, 4.155, 15.993], [4.552, 9.643, 25.516], [8.136, 0.981, 19.786], [9.491, 0.732, 21.12], [4.909, 5.997, 17.736], [6.736, 4.598, 20.312], [5.279, 5.869, 15.73], [4.323, 5.77, 13.758], [5.104, 4.566, 21.527], [0.598, 0.888, 25.127], [4.496, 8.076, 21.44], [7.318, 0.901, 23.747], [1.074, 7.062, 21.259], [4.439, 8.664, 17.497], [5.85, 0.896, 25.141], [7.327, 6.523, 19.962], [3.19, 6.134, 24.036], [8.713, 9.604, 21.975], [1.744, 9.636, 25.555], [6.426, 8.027, 18.964], [4.553, 6.137, 25.518], [3.782, 4.291, 20.078], [1.745, 6.133, 25.555], [3.432, 7.51, 19.714], [6.998, 6.149, 25.569], [1.748, 2.634, 25.554], [3.343, 9.66, 21.983], [4.603, 4.393, 23.553], [0.601, 7.886, 25.132], [4.599, 0.891, 23.555], [0.6, 4.386, 25.131], [10.146, 8.736, 18.255], [1.667, 8.356, 17.749], [4.556, 2.645, 25.51], [1.265, 7.7, 14.358], [7.11, 2.696, 19.566], [9.9, 7.998, 21.395], [3.483, 6.051, 21.915], [4.767, 0.72, 21.499], [2.418, 2.91, 18.55], [9.805, 4.32, 21.197], [9.846, 0.9, 23.543], [5.876, 2.442, 21.203], [9.85, 7.894, 23.548], [4.603, 7.885, 23.558], [9.803, 9.649, 25.501], [5.849, 4.396, 25.143], [8.436, 6.149, 24.036], [3.36, 2.552, 21.936], [7.321, 7.897, 23.75], [6.998, 2.647, 25.563], [6.995, 9.647, 25.56], [9.008, 7.633, 19.613], [4.071, 4.08, 17.929], [8.772, 6.115, 21.671], [2.072, 0.886, 23.739], [9.804, 6.144, 25.509], [6.181, 10.472, 17.045], [8.434, 2.65, 24.032], [3.189, 9.637, 24.038], [8.228, 1.91, 16.997], [2.137, 5.745, 20.278], [6.263, 7.731, 15.867], [9.847, 4.398, 23.547], [2.076, 7.884, 23.746], [7.32, 4.402, 23.752], [2.072, 4.385, 23.741], [8.868, 2.651, 21.835], [9.806, 2.646, 25.503], [5.851, 7.893, 25.145], [3.188, 2.637, 24.033], [9.225, 4.534, 16.057], [10.472, 0.244, 17.437], [9.917, 1.782, 16.715], [3.212, 7.446, 17.85], [8.406, 8.92, 17.264], [3.346, 6.92, 15.833], [5.914, 6.567, 21.425], [1.323, 4.0, 21.097], [1.496, 4.961, 15.149], [10.479, 9.567, 20.087], [5.731, 1.932, 15.116], [2.356, 6.194, 14.391], [9.593, 5.074, 17.871], [2.471, 5.684, 18.203], [5.757, 9.573, 21.146], [6.57, 8.812, 17.292], [0.844, 1.546, 20.549], [8.941, 3.708, 19.407], [3.521, 1.033, 19.945], [4.686, 3.624, 8.259], [10.194, 6.684, 17.382], [0.138, 5.364, 19.446], [2.007, 3.526, 11.458], [5.671, 2.956, 18.248], [2.372, 2.417, 20.286], [9.009, 5.826, 13.783], [10.184, 1.714, 14.86]]}, "structure_after_r2SCAN": {"cell_angstrom": [10.5, 10.5, 31.0], "elements": "Si O O O O Si O Si O O O O O O O O Si O O O O Si Si O Si Si Si Si O O O O O O O O O Si O O O Si Si O O O Si O Si Si Si Si O O Si O O O O O O O Si Si O O Si Si O Si O O Hf O O O Hf O O Hf O Hf Hf Hf O O O Hf Hf Hf O O O O O O O O O O O Hf O Hf Hf O O O Hf Hf O Hf O Hf O O O O O Hf Hf O O O O O Hf O O O O Hf Hf O Hf O O O O O O O Hf Hf O O W W O O O O O O Rb W W O O W O O O Rb O O O O W O O", "tags": "111110011001101000000000011101110111111111001001100110110110101100000001212111111121211212121212122122221121111111212222212221112212211122221222111111111111111111111111111", "positions_angstrom": [[0.914, 8.382, 12.956], [6.396, 4.613, 12.048], [8.293, 8.047, 13.2], [8.25, 5.413, 17.993], [3.97, 10.122, 10.699], [8.188, 0.898, 7.08], [1.486, 5.811, 5.431], [2.587, 10.296, 11.424], [10.54, 7.286, 12.148], [5.612, 6.841, 7.428], [10.018, 4.666, 8.69], [8.482, 3.637, 10.599], [0.454, 2.973, 17.455], [2.063, 1.444, 8.051], [8.735, 9.466, 11.068], [3.98, 1.221, 6.102], [5.26, 0.381, 6.673], [0.76, 6.857, 7.746], [5.217, 0.581, 8.274], [10.128, 4.132, 6.184], [8.543, 2.496, 7.407], [6.962, 6.324, 8.226], [1.515, 7.2, 6.34], [6.756, 0.891, 6.268], [4.861, 9.972, 9.382], [2.376, 5.038, 11.202], [9.158, 2.149, 10.626], [8.581, 4.449, 14.658], [9.312, 0.175, 6.106], [2.692, 1.116, 12.361], [8.345, 6.134, 11.307], [4.183, 2.285, 10.372], [3.102, 7.544, 6.554], [2.041, 5.77, 12.623], [7.115, 4.884, 15.08], [2.254, 8.95, 12.284], [6.255, 9.631, 10.134], [9.197, 1.678, 13.527], [1.447, 10.421, 10.3], [10.294, 1.714, 9.512], [6.581, 5.285, 9.512], [4.833, 4.694, 12.396], [1.259, 4.335, 6.145], [4.125, 8.691, 8.689], [1.617, 5.743, 9.994], [7.865, 5.227, 7.361], [2.407, 1.551, 6.421], [10.396, 9.609, 13.2], [9.07, 6.727, 12.588], [0.943, 5.465, 8.568], [9.067, 4.085, 7.44], [7.74, 10.174, 9.968], [3.992, 5.263, 11.114], [0.387, 9.993, 7.97], [8.837, 9.499, 12.68], [8.351, 2.994, 13.933], [1.448, 0.438, 5.725], [7.846, 1.222, 10.54], [4.206, 3.266, 12.849], [7.754, 7.709, 8.659], [9.885, 1.931, 12.098], [8.077, 10.421, 8.425], [7.458, 4.887, 10.811], [3.335, 2.463, 11.652], [0.643, 8.482, 5.788], [5.111, 9.277, 6.349], [0.287, 9.986, 6.347], [4.492, 8.036, 7.232], [2.027, 2.975, 5.687], [0.948, 0.635, 8.972], [1.867, 4.512, 7.648], [8.227, 0.345, 13.417], [8.814, 9.381, 23.931], [4.496, 4.023, 15.859], [4.933, 9.374, 25.417], [8.463, 0.75, 19.723], [9.83, 0.486, 21.025], [5.188, 5.829, 17.615], [6.963, 4.342, 20.065], [5.486, 5.761, 15.602], [4.46, 5.731, 13.68], [5.426, 4.26, 21.393], [0.979, 0.62, 25.028], [4.894, 7.821, 21.346], [7.699, 0.632, 23.648], [1.406, 6.808, 21.181], [4.756, 8.492, 17.501], [6.231, 0.627, 25.041], [7.656, 6.243, 19.846], [3.571, 5.865, 23.937], [9.067, 9.348, 21.882], [2.124, 9.367, 25.455], [6.759, 7.776, 18.898], [4.933, 5.869, 25.418], [4.085, 4.035, 19.951], [2.126, 5.864, 25.455], [3.759, 7.275, 19.666], [7.379, 5.881, 25.469], [2.128, 2.366, 25.454], [3.72, 9.392, 21.882], [4.983, 4.124, 23.453], [0.982, 7.618, 25.032], [4.98, 0.622, 23.456], [0.98, 4.117, 25.031], [10.443, 8.523, 18.165], [1.97, 8.186, 17.729], [4.936, 2.376, 25.41], [1.398, 7.639, 14.356], [7.437, 2.45, 19.314], [10.229, 7.745, 21.288], [3.835, 5.766, 21.819], [5.125, 0.473, 21.39], [2.756, 2.654, 18.417], [10.16, 4.068, 21.11], [10.226, 0.632, 23.444], [6.235, 2.169, 21.008], [10.231, 7.626, 23.448], [4.984, 7.617, 23.459], [10.184, 9.381, 25.402], [6.23, 4.127, 25.043], [8.817, 5.88, 23.936], [3.739, 2.316, 21.82], [7.702, 7.629, 23.651], [7.379, 2.378, 25.463], [7.376, 9.378, 25.46], [9.346, 7.375, 19.506], [4.366, 3.89, 17.793], [9.104, 5.85, 21.565], [2.453, 0.617, 23.64], [10.185, 5.875, 25.41], [6.538, 10.286, 17.036], [8.815, 2.381, 23.932], [3.569, 9.368, 23.938], [8.449, 1.821, 17.212], [2.472, 5.506, 20.203], [6.481, 7.622, 15.769], [10.228, 4.129, 23.447], [2.457, 7.616, 23.647], [7.701, 4.134, 23.652], [2.453, 4.117, 23.642], [9.263, 2.397, 21.761], [10.187, 2.377, 25.404], [6.232, 7.624, 25.046], [3.569, 2.369, 23.933], [9.507, 4.211, 15.969], [10.672, 0.073, 17.371], [10.088, 1.616, 16.695], [3.518, 7.269, 17.806], [8.708, 8.635, 17.158], [3.568, 6.856, 15.781], [6.268, 6.275, 21.33], [1.673, 3.748, 21.001], [1.715, 4.9, 15.177], [10.805, 9.319, 19.993], [5.783, 1.66, 15.002], [2.514, 6.142, 14.37], [9.933, 4.854, 17.772], [2.776, 5.508, 18.123], [6.13, 9.332, 21.067], [6.871, 8.605, 17.232], [1.185, 1.313, 20.406], [9.247, 3.515, 19.33], [3.857, 0.776, 19.842], [4.705, 3.617, 8.232], [10.528, 6.447, 17.255], [0.476, 5.123, 19.347], [2.033, 3.483, 11.378], [5.916, 2.724, 18.065], [2.725, 2.176, 20.154], [9.263, 5.56, 13.701], [10.205, 1.483, 14.833]]}, "run_times": ["melt and quench of 2 cells with the learned potential PET-MAD, 64 runs (171 atoms): 2,789 to 5,677 s each on 4 vCPUs (AMD EPYC, Intel Xeon).", "r²SCAN relaxation, 128 runs (171 atoms): 146 to 1,477 s each on 16 vCPUs (AMD EPYC, Intel Xeon).", "HSE06 single point, 4 runs (171 atoms): 483 to 1,180 s each on 16 vCPUs (AMD EPYC, Intel Xeon)."]}